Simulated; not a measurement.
{"film": "Ru", "face": "Ru(0001)", "precursor": "Ru(tmm)(CO)3", "co_reactants": ["NH3", "H2"], "abbreviations": {"tmm": "trimethylenemethane, C4H6"}, "about": "A calculated cycle of thermal atomic layer deposition (ALD), in growth on one face of the film itself, so it says nothing of nucleation on another material. Its values are calculated, and use a measurement only where they say so. The precursor and the process may never have been tried, and volatility wasn't calculated. * marks an adsorbed species, (g) a gas and (s) a solid. Formulas show which atoms are joined, and no multiple bonds.", "caveat": "In rev-vdW-DF2's tests of this slab with Cl, CO and an adatom, a finer k-mesh than the energies' moved an energy of adsorption by up to 0.01 eV (0.5%), a wider cell (where the site was the same) by 0.01 eV (0.6%), and more held layers by 0.07 eV (3.3%), where the percentages are of those energies' mean size.", "series": ["Thermal ALD on Ru(0001) with NH3 and then H2, in which the metal's precursor changes", "Thermal ALD on Ru(0001) from Ru(tmm)(CO)3, in which the co-reactant changes", "Thermal ALD from Ru(tmm)(CO)3 and NH3 and then H2, in which the film or its face changes"], "conditions": "Ru(tmm)(CO)3 at 10 Pa for 2 s, then NH3 at 100 Pa for 10 s, then H2 at 100 Pa for 10 s, each followed by 5 s in vacuum.", "method": {"slab": "The slab was cut from the crystal at rev-vdW-DF2's lattice (a = 2.711, c = 4.276 Å), and is 6.4 Å thick, with its lowest 50% of atoms held.", "dft": "Plane-wave PAW DFT in our DFT code. Each adsorbed fragment and each step was calculated alone on a slab about 11 to 14 Å wide. Learned potentials proposed poses and paths, and rev-vdW-DF2 gave the structures and the adsorbates' harmonic vibrations. r²SCAN+rVV10, optB88-vdW and RPBE are single points on those. optB88-vdW is close kin to rev-vdW-DF2, so their agreement shows little. RPBE has no dispersion, and can leave a molecule unbound on those structures, which acts as a false barrier to its landing, so its kinetics means little for bulky precursors.", "network": "The steps were listed by rule: the loss of each ligand, the scissions of small fragments, chosen transfers of H and of ligands, and the ways to volatile products. A step outside that list may be faster. A metal complex or silane that any of our cycles doses is taken only in the pose in which it lands, even where a step makes it on the face. Some have a form that is lower by 0.2 to about 2 eV, so such a step can be far too slow. A larger ligand breaks down only by the one or two routes that a rough search with the learned potential PET-MAD found easiest, and takes H in one order. That choice matters: for one Ru precursor, adding other cycles' carbon fragments cut the growth 7 to 600 times, and the precursor's own deposition thousands of times.", "rates": "Harmonic transition-state theory, on the adsorbates' own modes less a saddle's lowest, with those under 50 cm⁻¹ raised to that, and ideal gases with their full entropy. There's no tunnelling, and equivalent paths count once. Diffusion and a molecule's landing in its adsorbed state are assumed to have no barrier. An atom joins or leaves a solid, with no barrier, as a bare adatom. On a flat face a lone one usually lies well above the solid, so the last ligand may leave more easily at a real step or island. A metal atom can also do so with one of the face's O, as at a kink, and in a further run with one halogen. Either can give etching, which may or may not be real. Where DFT's layers of a compound film's own elements, or of Al or Zn, gather into islands, atoms also pass straight between those and the solids, which can speed etching as well as growth, though a step's values are a lone adatom's. Other atoms first have to leave theirs.", "simulation": "Our own mean-field rate equations, with 15 sites a nm² and nothing fitted to measurements, ran from the clean face for up to 100 cycles. Residues can go on building up for thousands, so even a growth that isn't marked as still changing may later fall, or stop. By-products never return, one with a metal, Si or B but no C or H leaves no faster than its vapour pressure in that functional allows (where it isn't also a reactant, and the calculated solids and 100 Pa of O2 can make it up; RPBE's is often many powers of ten above the others', and can give false etching), and the face keeps its structure. In a cycle, residues stay on top and block the face, and a solid that their chemical potentials favour is only noted. The precursor was also run by itself, on the steps that all its cycles on this face share, and once more with its metal's carbides, nitrides, oxides and phosphides free to grow and one atomic layer of the film within reach. Any carbon of its own can also become graphite, with no barrier, in a third such run, and in no other. In those three its own O, and its N except on a nitride, are crowded as its other fragments are. No other solid has a surface of its own, so the model can miss the growth of an oxide that ends a real window. The cycles ended sooner only where they repeated exactly, or were very slow to integrate. Any others are marked as still changing if their deposit varied by over 5% plus 0.005 atoms a nm² in the last 30, unless they swing. A swing's mean can depend on the time steps. Bare foreign adatoms that are under 1e-20 a site name no solid, unless the face also holds islands of them, or bare carbon chains.", "crowding": "A fragment's binding weakens as in DFT's layers of it, or of one with the same two or more atoms other than H, and steeply beyond the densest, which a small cell can make too sharp for a large ligand. Any other, and NH3, is raised by the layer's spreading pressure times its van der Waals footprint, and if it's volatile by at most its binding. Any attraction in DFT's layers is left out, unless single atoms gather into islands. A gas with a calculated vapour pressure counts as volatile above 1e-4 Pa, a sharp switch that can itself start or stop the growth. Only this cycle's own layers lend their curves, so another cycle on this face may crowd the same fragment differently. A molecule that may lie on top of the layer takes almost no room, so one that evaporates slowly can pile up past a layer. A metal complex's saddle is raised as its reactants are, and any other by the mean of its two sides. There are no hydrogen bonds between unlike species, so NH3 and H2O are hindered too much. In 5678 of our rev-vdW-DF2 calculations of a fragment or a saddle in a layer of another, made after this rule was chosen, the mean rise was 0.52 eV, and 0.80 eV by this rule, whose mean error was 0.50 eV (77% of the rises' mean size). 40% of those layers were of O, CO, Cl or F, and 75% on pure metals. A full layer can jam, since a step's products need their whole size in it, which can give a false lack of growth. Growth can be very sensitive to those sizes: making one residue 7% smaller cut one cycle's a hundredfold, and giving fragments that differ only in H their own sizes, in place of one, moved some onsets by over 200 K, in several functionals alike. The model also assumes that H crowds only H, that bare metal atoms crowd only each other, that a co-reactant's own O, N, halogen, Si, B, Al or Zn species crowd only each other (but for O beside a halide or oxide precursor), and that all the rest crowd each other. In DFT's layers those groups do crowd each other. The assumption stands in for a real layer's defects and for reactions on top of it, so the groups' amounts can add up to more than a real face holds. One further run has a single group. Where a layer was calculated in two cells, and its lone fragment binds more strongly in the wider one than in the narrower, that gain is left out, as is any smaller repulsion."}, "checks_against_measurements": ["This model missed our pass mark against published processes (70% of each outcome right, and temperatures within 50 K, better than guessing their median and 75% in order). So did an earlier version, whose cases guided its changes. It ran at its own doses, on flat faces, and is fitted to no case, but wasn't built blind to any. Growth counted, self-limited or not, at any temperature that the paper tried, unless one foreign solid stayed favoured. The figures are rev-vdW-DF2's. Its new cases are too few for a pass. Of 6 processes that grew the metal, it grew it in 3, but all of those are just old cases with one more dose. In 6 that grew an oxide or a nitride, it grew no metal, but nothing else either. For 7 precursors, its temperatures of decomposition were a mean 219 K from the published ones (42% of the absolute temperature; +162 K with its sign), or 120 K (23%; +40 K) if their carbon can become graphite, against 85 K for guessing their median. Many of the published ones are only upper bounds, and one is disputed. On the old cases, which are no test of the changes, it grew the metal in 19 of the 24 that did (RPBE in 4, and rev-vdW-DF2 in 2 if every adsorbate crowds every other), and wrongly in 3 of the 11 that didn't. It was off by 78 K (16%; +58 K) in 18 lowest reported temperatures of growth, against 47 K for guessing, and by 267 K (50%; +255 K) in 8 of decomposition, or 126 K (24%; +37 K) with graphite, against 86 K. Temperatures outside 50 to 650 °C count as those ends, and without graphite 9 of the 15 precursors didn't decompose below 650 °C. Most of the processes that grew the metal burn the ligands of Ru, Rh or Ir, and none confirms the model's growth from a chloride, or of a silicide or an aluminide.", "Against the tabulated enthalpies of 26 whole reactions of 12 precursors (halides, carbonyls and RuO₄), for each molecule of precursor, the mean absolute error was 1.57 eV (47% of the mean size) in rev-vdW-DF2, 1.59 (47%) in r²SCAN+rVV10, 1.94 (57%) in optB88-vdW and 1.76 (52%) in RPBE. Every one was too far uphill in every method, so the methods' spread doesn't show this error. VASP repeated three of them in all but RPBE, and was a further 0.05 to 0.36 eV uphill (2% to 13% of the error). In rev-vdW-DF2, 93 differences between them of over 0.3 eV (5.1 on average) were 15% off, and 95% had the right sign. So rev-vdW-DF2 missed our pass mark (0.5 eV and 15%). For 3 that burn two precursors' ligands, the mean absolute error was 5.53 eV (8.9% of the mean size) in rev-vdW-DF2, 4.46 (7.1%) in r²SCAN+rVV10, 5.67 (9.1%) in optB88-vdW and 4.88 (7.8%) in RPBE. So rev-vdW-DF2 missed our pass mark (the same).", "Against 15 barriers of small molecules on Ru, Rh, Ir and NiAl, derived from measurements (three are those of functionals that match molecular beams, one of them RPBE), the mean absolute error was 0.41 eV (46% of the mean size) in rev-vdW-DF2, 0.50 (55%) in r²SCAN+rVV10, 0.35 (39%) in optB88-vdW and 0.16 (18%) in RPBE. On average rev-vdW-DF2 put the 7 from the gas 0.56 eV (77%) too low, the 5 splittings on the surface 0.29 eV (31%) too low and the 3 recombinations 0.28 eV (22%) too high. In rev-vdW-DF2, 29 differences between them of over 0.2 eV (0.87 on average) were 58% off, and 86% had the right sign. So rev-vdW-DF2 missed our pass mark (0.2 eV and 25%, with differences under 50% off and 85% right in sign). RPBE met it. Trends between faces are barely tested. No measured case had a halogen, a precursor or a large ligand, or was on Mo or a silicide.", "Against 9 binding energies of H, O and small molecules on Ru, Rh and Ir, derived from measurements, the mean absolute error was 0.33 eV (29% of the mean size) in rev-vdW-DF2, 0.49 (43%) in r²SCAN+rVV10, 0.33 (29%) in optB88-vdW and 0.29 (25%) in RPBE. In rev-vdW-DF2, all of them were too strong. RPBE's error is mostly that of NH₃ and two alkanes, which it binds too weakly or not at all. In rev-vdW-DF2, 7 differences between them of over 0.2 eV (0.61 on average) were 25% off, and 100% had the right sign. So rev-vdW-DF2 missed our pass mark (0.2 eV and 25%, with differences under 50% off and 85% right in sign). Trends between faces are barely tested. No measured case had a halogen, a precursor or a large ligand, or was on Mo or a compound."], "this_network": {"fragments": 70, "steps": {"with a saddle": 103, "with no saddle on their lowest proposed path": 2, "with an estimated top": 2}, "layers": 17}, "how_steps_are_given": "Each functional's list is the reaction energy and the barrier (electronic, in eV), and log10 of the rate constant per second at 200, 300 and 400 °C. All are for the bare face, and count from reactants that lie apart, so crowding changes them. A rate is the constant times each reactant's coverage, and a landing's is for one site at its dose's pressure. The bonds and the prefactor are rev-vdW-DF2's, and the prefactor goes with the electronic barrier at 300 °C. The lists of fastest steps rank only scissions, chosen transfers and desorption, and not additions or most other reverse steps, which may be faster.", "cycle": {"simulation": "rev-vdW-DF2's at 275 °C", "outcome": "self-limited growth, with solid C favoured", "its last cycle's balance for each Ru atom, to two figures, without traces but with side reactions, which an endless supply of gas can make huge": "Ru(tmm)(CO)3(g) + 1.6 H2(g) → Ru(s) + 0.31 CH3CHCH2(g) + 0.75 C2H4(g) + 0.3 C2H2(g) + 3 CO(g) + 0.94 CH4(g)", "doubt": "For its gases to leave at 275 °C, the model's crowding has to weaken their binding: C2H2's by at least 1.2 eV. On a real face they may stay, or react in another way.", "route": "One closed route along that cycle's net flows, for one unit of Ru. Others run beside it, so its net reaction needn't be the balance. On balance this route takes up no NH3.", "net": {"reaction": "Ru(tmm)(CO)3(g) + 3 H2(g) → Ru(s) + C2H4(g) + 3 CO(g) + 2 CH4(g)", "electronic energy, and free energy at 200, 300 and 400 °C with each gas at 1 bar, in eV": {"rev-vdW-DF2": [0.34, -1.1, -1.45, -1.79], "r²SCAN+rVV10": [0.29, -1.15, -1.5, -1.84], "optB88-vdW": [0.27, -1.17, -1.52, -1.85], "RPBE": [-0.22, -1.66, -2.01, -2.35]}, "agreement": "The functionals agree on the sign at 300 °C, where they differ by up to 0.56 eV, or 35% of its mean size.", "by_other_methods": {"about": "Enthalpy at 298 K, partly from measurement. The gases and the solid's free atoms are in each method, in Gaussians, with rev-vdW-DF2's vibrations. The atoms condense by their elements' measured enthalpies of sublimation (CRC Handbook, 2000), and a compound forms from its elements in rev-vdW-DF2. It has no spin–orbit coupling, whose lowering of a heavy atom would put deposition further downhill. No rate or simulation uses it. Against the tabulated enthalpies of 12 reductions of gaseous halides and oxides by H₂, the mean absolute error was 0.46 eV (20% of the mean size) in ωB97M-V, 0.55 (23%) in ωB97M(2) and 0.35 (15%) in CCSD(T). So ωB97M-V missed our pass mark (0.5 eV and 15%). On the 26 reactions by which the slabs' methods were checked, the mean absolute error was 0.72 eV (21% of the mean size) in ωB97M-V, 0.85 (25%) in ωB97M(2) and 0.32 (9.4%) in CCSD(T). On the 3 that burn ligands, the mean absolute error was 1.68 eV (2.7% of the mean size) in ωB97M-V, 1.68 (2.7%) in ωB97M(2) and 0.32 (2.1%) in CCSD(T) (on the 1 that gave a value). No scored case had Rh or Ir.", "enthalpy_at_25_°C_eV": {"CCSD(T)": -0.42, "ωB97M-V": -1.03, "ωB97M(2)": -0.07}}}, "doses": [{"dose": "Ru(tmm)(CO)3", "sum": "Ru(tmm)(CO)3(g) + C* → Ru(s) + CH2CC* + 3 CO(g) + H2(g) + 2 CH*", "steps": [{"step": "Ru(tmm)(CO)3(g) → Ru(tmm)(CO)3*", "rev-vdW-DF2": [-3.4, 0.0, 3.7, 3.7, 3.6], "r²SCAN+rVV10": [-4.0, 0.0, 3.7, 3.7, 3.6], "optB88-vdW": [-3.22, 0.0, 3.7, 3.7, 3.6], "RPBE": [-1.07, 0.0, 3.7, 3.7, 3.6]}, {"step": "Ru(tmm)(CO)3* → Ru(CH2C(CH)CH2)(CO)3* + H*", "rev-vdW-DF2": [-0.92, 0.36, 10.1, 10.5, 10.9], "r²SCAN+rVV10": [-1.0, 0.38, 9.9, 10.4, 10.8], "optB88-vdW": [-0.76, 0.49, 8.8, 9.5, 10.0], "RPBE": [-0.58, 0.59, 7.6, 8.5, 9.2], "bonds_at_the_saddle": "C–H 1.55 Å", "log10_prefactor": 13.7}, {"step": "Ru(CH2C(CH)CH2)(CO)3* → Ru(CO)3* + CH2C(CH)CH2*", "note": "Its top isn't a converged saddle, but is held where a learned potential's was.", "rev-vdW-DF2": [-0.03, 0.51, 7.8, 8.9, 9.6], "r²SCAN+rVV10": [-0.03, 0.59, 7.0, 8.2, 9.0], "optB88-vdW": [-0.05, 0.41, 8.9, 9.8, 10.4], "RPBE": [-0.11, 0.17, 11.4, 11.8, 12.1], "log10_prefactor": 13.4}, {"step": "Ru(CO)3* → Ru(CO)2* + CO*", "note": "Its top isn't a converged saddle, but is held where a learned potential's was.", "rev-vdW-DF2": [-0.11, 0.21, 11.0, 11.3, 11.6], "r²SCAN+rVV10": [-0.18, 0.24, 10.7, 11.1, 11.4], "optB88-vdW": [-0.08, 0.23, 10.8, 11.2, 11.5], "RPBE": [-0.05, 0.26, 10.4, 10.9, 11.2], "log10_prefactor": 13.2}, {"step": "CH2C(CH)CH2* → CH2C(C)CH2* + H*", "rev-vdW-DF2": [-0.33, 0.27, 11.1, 11.5, 11.8], "r²SCAN+rVV10": [-0.38, 0.26, 11.2, 11.6, 11.8], "optB88-vdW": [-0.29, 0.3, 10.7, 11.2, 11.5], "RPBE": [-0.29, 0.3, 10.7, 11.2, 11.5], "bonds_at_the_saddle": "C–H 1.59 Å", "log10_prefactor": 13.8}, {"step": "CH2C(C)CH2* → CH2C(C)CH* + H*", "rev-vdW-DF2": [0.1, 0.64, 7.6, 8.6, 9.3], "r²SCAN+rVV10": [0.06, 0.63, 7.7, 8.7, 9.4], "optB88-vdW": [0.21, 0.74, 6.5, 7.7, 8.5], "RPBE": [0.19, 0.72, 6.8, 7.9, 8.7], "bonds_at_the_saddle": "C–H 1.65 Å", "log10_prefactor": 14.2}, {"step": "CH2C(C)CH* → CH2CC* + CH*", "rev-vdW-DF2": [-0.5, 0.8, 5.6, 7.0, 8.0], "r²SCAN+rVV10": [-0.6, 0.85, 5.0, 6.5, 7.6], "optB88-vdW": [-0.48, 0.77, 5.9, 7.2, 8.2], "RPBE": [-0.49, 0.66, 7.0, 8.2, 9.0], "bonds_at_the_saddle": "C–C 1.87 Å", "log10_prefactor": 14.0}, {"step": "Ru(CO)2* → Ru(CO)* + CO*", "rev-vdW-DF2": [0.18, 0.41, 9.1, 9.9, 10.5], "r²SCAN+rVV10": [0.25, 0.51, 8.0, 9.0, 9.7], "optB88-vdW": [0.07, 0.33, 10.0, 10.6, 11.1], "RPBE": [-0.23, 0.13, 12.1, 12.4, 12.6], "bonds_at_the_saddle": "Ru–O 3.27 Å", "log10_prefactor": 13.5}, {"step": "Ru(CO)* → Ru* + CO*", "rev-vdW-DF2": [-0.19, 0.27, 10.0, 10.5, 10.9], "r²SCAN+rVV10": [-0.21, 0.27, 9.9, 10.5, 10.8], "optB88-vdW": [-0.22, 0.26, 10.1, 10.5, 10.9], "RPBE": [-0.22, 0.31, 9.6, 10.2, 10.6], "bonds_at_the_saddle": "Ru–C 2.84 Å", "log10_prefactor": 12.9}, {"step": "CO* → CO(g)", "times": "3", "rev-vdW-DF2": [2.03, 2.03, -5.3, -1.7, 0.8], "r²SCAN+rVV10": [2.22, 2.22, -7.3, -3.4, -0.6], "optB88-vdW": [1.99, 1.99, -4.8, -1.3, 1.1], "RPBE": [1.65, 1.65, -1.2, 1.7, 3.7], "log10_prefactor": 16.2}, {"step": "C* + H* → CH*", "rev-vdW-DF2": [-0.05, 0.79, 4.9, 6.4, 7.5], "r²SCAN+rVV10": [0.04, 0.86, 4.2, 5.8, 7.0], "optB88-vdW": [-0.11, 0.79, 5.0, 6.4, 7.5], "RPBE": [-0.12, 0.78, 5.1, 6.6, 7.6], "bonds_at_the_saddle": "C–H 1.62 Å", "log10_prefactor": 13.4}, {"step": "2 H* → H2*, with no saddle by assumption", "note": "Many starts of H2* fell apart as they relaxed on the learned potential PET-MAD, so the simulation lets it split and rejoin with no saddle, beside any path that has one. DFT didn't test that.", "reaction_energy_eV": {"rev-vdW-DF2": 0.71, "r²SCAN+rVV10": 0.77, "optB88-vdW": 0.67, "RPBE": 0.66}}, {"step": "H2* → H2(g)", "rev-vdW-DF2": [0.52, 0.52, 9.1, 9.9, 10.5], "r²SCAN+rVV10": [0.69, 0.69, 7.3, 8.5, 9.3], "optB88-vdW": [0.44, 0.44, 9.9, 10.6, 11.1], "RPBE": [0.28, 0.28, 11.6, 12.0, 12.3], "log10_prefactor": 14.5}, {"step": "Ru* → Ru(s)", "reaction_energy_eV": {"rev-vdW-DF2": -1.34, "r²SCAN+rVV10": -1.37, "optB88-vdW": -1.26, "RPBE": -1.24}}]}, {"dose": "H2", "sum": "CH2CC* + 4 H2(g) + 2 CH* → C2H4(g) + 2 CH4(g) + C*", "steps": [{"step": "CH2CC* → CH2C* + C*", "rev-vdW-DF2": [-0.57, 1.02, 2.2, 4.1, 5.4], "r²SCAN+rVV10": [-0.69, 1.01, 2.3, 4.1, 5.4], "optB88-vdW": [-0.57, 1.03, 2.1, 4.0, 5.3], "RPBE": [-0.53, 1.03, 2.1, 4.0, 5.3], "bonds_at_the_saddle": "C–C 2.02 Å", "log10_prefactor": 13.1}, {"step": "H2(g) → H2*", "times": "4", "rev-vdW-DF2": [-0.52, 0.0, 5.8, 5.7, 5.7], "r²SCAN+rVV10": [-0.69, 0.0, 5.8, 5.7, 5.7], "optB88-vdW": [-0.44, 0.0, 5.8, 5.7, 5.7], "RPBE": [-0.28, 0.0, 5.8, 5.7, 5.7]}, {"step": "H2* → 2 H*, with no saddle by assumption", "times": "4", "note": "Many starts of H2* fell apart as they relaxed on the learned potential PET-MAD, so the simulation lets it split and rejoin with no saddle, beside any path that has one. DFT didn't test that.", "reaction_energy_eV": {"rev-vdW-DF2": -0.71, "r²SCAN+rVV10": -0.77, "optB88-vdW": -0.67, "RPBE": -0.66}}, {"step": "CH2C* + H* → CH2CH*", "rev-vdW-DF2": [0.52, 0.62, 6.5, 7.7, 8.5], "r²SCAN+rVV10": [0.57, 0.66, 6.1, 7.3, 8.2], "optB88-vdW": [0.5, 0.62, 6.5, 7.7, 8.5], "RPBE": [0.49, 0.6, 6.7, 7.8, 8.6], "bonds_at_the_saddle": "C–H 1.52 Å", "log10_prefactor": 13.1}, {"step": "CH2CH* + H* → C2H4*", "rev-vdW-DF2": [0.31, 0.59, 6.7, 7.9, 8.7], "r²SCAN+rVV10": [0.35, 0.62, 6.4, 7.6, 8.4], "optB88-vdW": [0.27, 0.59, 6.7, 7.9, 8.7], "RPBE": [0.28, 0.58, 6.8, 8.0, 8.7], "bonds_at_the_saddle": "C–H 1.57 Å", "log10_prefactor": 13.1}, {"step": "C2H4* → C2H4(g)", "rev-vdW-DF2": [1.45, 1.45, 1.4, 4.1, 6.0], "r²SCAN+rVV10": [1.72, 1.72, -1.5, 1.7, 3.9], "optB88-vdW": [1.28, 1.28, 3.3, 5.6, 7.3], "RPBE": [0.53, 0.53, 11.2, 12.2, 12.9], "log10_prefactor": 16.9}, {"step": "CH* + H* → CH2*", "times": "2", "rev-vdW-DF2": [0.59, 0.66, 6.1, 7.4, 8.2], "r²SCAN+rVV10": [0.65, 0.71, 5.5, 6.9, 7.8], "optB88-vdW": [0.57, 0.66, 6.1, 7.4, 8.2], "RPBE": [0.55, 0.62, 6.5, 7.7, 8.5], "bonds_at_the_saddle": "C–H 1.50 Å", "log10_prefactor": 13.1}, {"step": "CH2* + H* → CH3*", "times": "2", "rev-vdW-DF2": [0.19, 0.63, 6.2, 7.4, 8.3], "r²SCAN+rVV10": [0.24, 0.67, 5.7, 7.0, 7.9], "optB88-vdW": [0.13, 0.62, 6.3, 7.5, 8.4], "RPBE": [0.12, 0.6, 6.5, 7.7, 8.5], "bonds_at_the_saddle": "C–H 1.59 Å", "log10_prefactor": 12.9}, {"step": "CH3* + H* → CH4*", "times": "2", "rev-vdW-DF2": [0.52, 1.16, 1.8, 4.1, 5.7], "r²SCAN+rVV10": [0.67, 1.28, 0.6, 3.1, 4.8], "optB88-vdW": [0.31, 1.06, 2.9, 5.0, 6.5], "RPBE": [-0.01, 0.96, 4.0, 5.9, 7.2], "bonds_at_the_saddle": "C–H 1.56 Å", "log10_prefactor": 14.3}, {"step": "CH4* → CH4(g)", "times": "2", "rev-vdW-DF2": [0.13, 0.13, 11.4, 11.4, 11.4], "r²SCAN+rVV10": [0.18, 0.18, 10.8, 10.9, 11.0], "optB88-vdW": [0.16, 0.16, 10.9, 11.1, 11.1], "RPBE": [-0.11, 0.0, 13.0, 13.1, 13.1], "log10_prefactor": 12.5}]}]}, "competing_reactions": {"fastest_steps_of_each_reactant_and_ligand": {"Ru(tmm)(CO)3*": [{"step": "Ru(tmm)(CO)3* → Ru(CH2C(CH)CH2)(CO)3* + H*", "values": "as above"}, {"step": "Ru(tmm)(CO)3* → Ru(tmm)(CO)2* + CO*", "rev-vdW-DF2": [-0.79, 0.26, 9.1, 9.7, 10.1], "r²SCAN+rVV10": [-0.8, 0.28, 8.9, 9.4, 9.9], "optB88-vdW": [-0.86, 0.24, 9.4, 9.9, 10.2], "RPBE": [-0.97, 0.3, 8.7, 9.3, 9.8], "bonds_at_the_saddle": "Ru–C 2.22 Å", "log10_prefactor": 11.9}, {"step": "Ru(tmm)(CO)3* → Ru(CO)3* + tmm*", "note": "Its top is the highest of several saddles.", "rev-vdW-DF2": [-1.14, 0.41, 8.4, 9.1, 9.6], "r²SCAN+rVV10": [-1.18, 0.39, 8.6, 9.3, 9.7], "optB88-vdW": [-1.15, 0.49, 7.6, 8.4, 9.0], "RPBE": [-1.01, 0.68, 5.6, 6.8, 7.6], "bonds_at_the_saddle": "Ru–C 2.17 Å", "log10_prefactor": 12.7}, {"step": "Ru(tmm)(CO)3* → Ru(tmm)(CO)3(g)", "rev-vdW-DF2": [3.4, 3.4, -18.3, -12.0, -7.5], "r²SCAN+rVV10": [4.0, 4.0, -24.7, -17.2, -12.0], "optB88-vdW": [3.22, 3.22, -16.4, -10.3, -6.1], "RPBE": [1.07, 1.07, 6.5, 8.5, 9.9], "log10_prefactor": 17.9}], "NH3*": [{"step": "NH3* → NH3(g)", "rev-vdW-DF2": [1.19, 1.19, 3.7, 5.6, 7.0], "r²SCAN+rVV10": [1.3, 1.3, 2.4, 4.6, 6.1], "optB88-vdW": [1.17, 1.17, 3.9, 5.8, 7.2], "RPBE": [0.64, 0.64, 9.5, 10.4, 11.1], "log10_prefactor": 16.1}, {"step": "NH3* + O* → NH2* + OH*", "rev-vdW-DF2": [0.55, 1.15, 1.0, 3.0, 4.4], "r²SCAN+rVV10": [0.57, 1.22, 0.3, 2.4, 3.9], "optB88-vdW": [0.58, 1.14, 1.1, 3.1, 4.5], "RPBE": [0.66, 1.13, 1.2, 3.2, 4.6], "bonds_at_the_saddle": "N–H 2.07 Å, H–O 0.99 Å", "log10_prefactor": 13.1}, {"step": "NH3* → NH2* + H*", "rev-vdW-DF2": [-0.18, 1.21, 1.0, 3.0, 4.4], "r²SCAN+rVV10": [-0.24, 1.24, 0.7, 2.8, 4.2], "optB88-vdW": [-0.12, 1.27, 0.4, 2.5, 3.9], "RPBE": [-0.01, 1.36, -0.6, 1.7, 3.2], "bonds_at_the_saddle": "N–H 1.42 Å", "log10_prefactor": 13.7}], "H2*": [{"step": "H2* → 2 H*", "rev-vdW-DF2": [-0.71, 0.04, 13.0, 13.1, 13.1], "r²SCAN+rVV10": [-0.77, 0.02, 13.0, 13.1, 13.1], "optB88-vdW": [-0.67, 0.05, 13.0, 13.1, 13.1], "RPBE": [-0.66, 0.04, 13.0, 13.1, 13.1], "bonds_at_the_saddle": "H–H 1.18 Å", "log10_prefactor": 13.4}, {"step": "H2* → H2(g)", "values": "as above"}], "tmm*": [{"step": "tmm* → CH2C(CH)CH2* + H*", "rev-vdW-DF2": [0.2, 0.77, 6.4, 7.6, 8.4], "r²SCAN+rVV10": [0.14, 0.75, 6.6, 7.7, 8.5], "optB88-vdW": [0.34, 0.91, 5.0, 6.4, 7.4], "RPBE": [0.33, 0.88, 5.2, 6.6, 7.6], "bonds_at_the_saddle": "C–H 1.60 Å", "log10_prefactor": 14.4}], "CO*": [{"step": "CO* → CO(g)", "values": "as above"}, {"step": "CO* → C* + O*", "rev-vdW-DF2": [-0.25, 2.03, -8.7, -5.1, -2.5], "r²SCAN+rVV10": [-0.44, 2.07, -9.1, -5.4, -2.8], "optB88-vdW": [-0.18, 2.13, -9.8, -5.9, -3.2], "RPBE": [0.21, 2.42, -12.9, -8.5, -5.4], "bonds_at_the_saddle": "C–O 1.77 Å", "log10_prefactor": 12.8}]}, "the_precursor_alone": {"about": "One dose and purge of the precursor on the clean face at 400 °C, in rev-vdW-DF2's simulation.", "gases_given_off_less_taken_up_per_nm2": {"CO(g)": 13, "H2(g)": 10, "Ru(tmm)(CO)3(g)": -4.3, "C2H2(g)": 2.2, "CH3CCH(g)": 0.023}, "left_on_each_nm2": {"C2*": 5.3, "CHC*": 0.43, "CH2CC*": 0.36, "CH*": 0.33, "C*": 0.052}, "one_of_its_routes": "Ru(tmm)(CO)3(g) → Ru(s) + C2H2(g) + 3 CO(g) + 2 H2(g) + C2*", "steps": [{"step": "Ru(tmm)(CO)3(g) → Ru(tmm)(CO)3*", "values": "as above"}, {"step": "Ru(tmm)(CO)3* → Ru(CH2C(CH)CH2)(CO)3* + H*", "values": "as above"}, {"step": "Ru(CH2C(CH)CH2)(CO)3* → Ru(CO)3* + CH2C(CH)CH2*", "values": "as above"}, {"step": "Ru(CO)3* → Ru(CO)2* + CO*", "values": "as above"}, {"step": "CH2C(CH)CH2* → CH2C(C)CH2* + H*", "values": "as above"}, {"step": "CH2C(C)CH2* → CH2C(C)CH* + H*", "values": "as above"}, {"step": "CH2C(C)CH* → CH2CC* + CH*", "values": "as above"}, {"step": "Ru(CO)2* → Ru(CO)* + CO*", "values": "as above"}, {"step": "CH2CC* → CH2C* + C*", "values": "as above"}, {"step": "Ru(CO)* → Ru* + CO*", "values": "as above"}, {"step": "CH2C* → CHC* + H*", "rev-vdW-DF2": [-0.1, 0.81, 6.2, 7.5, 8.4], "r²SCAN+rVV10": [-0.18, 0.77, 6.6, 7.8, 8.7], "optB88-vdW": [0.03, 0.94, 4.8, 6.3, 7.4], "RPBE": [0.05, 0.93, 4.9, 6.4, 7.4], "bonds_at_the_saddle": "C–H 1.48 Å", "log10_prefactor": 14.6}, {"step": "CHC* → C2* + H*", "rev-vdW-DF2": [0.48, 1.31, 0.7, 2.9, 4.5], "r²SCAN+rVV10": [0.42, 1.31, 0.7, 2.9, 4.5], "optB88-vdW": [0.52, 1.35, 0.3, 2.6, 4.2], "RPBE": [0.55, 1.37, 0.0, 2.4, 4.0], "bonds_at_the_saddle": "C–H 1.60 Å", "log10_prefactor": 14.4}, {"step": "CO* → CO(g)", "times": "3", "values": "as above"}, {"step": "C* + H* → CH*", "values": "as above"}, {"step": "2 CH* → C2H2*", "rev-vdW-DF2": [0.42, 1.22, -0.2, 2.1, 3.7], "r²SCAN+rVV10": [0.53, 1.34, -1.6, 1.0, 2.7], "optB88-vdW": [0.45, 1.23, -0.4, 2.0, 3.6], "RPBE": [0.38, 1.17, 0.3, 2.5, 4.1], "bonds_at_the_saddle": "C–C 2.09 Å", "log10_prefactor": 12.8}, {"step": "C2H2* → C2H2(g)", "rev-vdW-DF2": [3.22, 3.22, -17.1, -11.2, -7.1], "r²SCAN+rVV10": [3.5, 3.5, -20.1, -13.7, -9.2], "optB88-vdW": [3.0, 3.0, -14.8, -9.3, -5.5], "RPBE": [2.42, 2.42, -8.7, -4.2, -1.1], "log10_prefactor": 17.1}, {"step": "2 H* → H2*, with no saddle by assumption", "times": "2", "values": "as above"}, {"step": "H2* → H2(g)", "times": "2", "values": "as above"}, {"step": "Ru* → Ru(s)", "values": "as above"}]}, "by_thermodynamics": {"about": "Each reactant's most favourable overall reaction by itself or with the film, whatever its rate, among the calculated solids and this network's gases, by rev-vdW-DF2's free energy at 300 °C.", "Ru(tmm)(CO)3": {"reaction": "Ru(tmm)(CO)3(g) → Ru(s) + 4 C(s) + 3/2 CO2(g) + 3/2 CH4(g)", "electronic energy, and free energy at 200, 300 and 400 °C with each gas at 1 bar, in eV": {"rev-vdW-DF2": [-3.36, -4.34, -4.53, -4.72], "r²SCAN+rVV10": [-3.42, -4.4, -4.59, -4.78], "optB88-vdW": [-3.28, -4.26, -4.45, -4.64], "RPBE": [-2.65, -3.63, -3.83, -4.01]}, "agreement": "The functionals agree on the sign at 300 °C, where they differ by up to 0.76 eV, or 17% of its mean size."}, "NH3": {"reaction": "NH3(g) → 3/2 H2(g) + 1/2 N2(g)", "electronic energy, and free energy at 200, 300 and 400 °C with each gas at 1 bar, in eV": {"rev-vdW-DF2": [0.84, -0.01, -0.12, -0.24], "r²SCAN+rVV10": [0.99, 0.14, 0.03, -0.09], "optB88-vdW": [0.77, -0.08, -0.19, -0.31], "RPBE": [0.8, -0.05, -0.16, -0.28]}, "agreement": "The functionals disagree on the sign at 300 °C, where they differ by up to 0.22 eV, or 176% of its mean size."}, "H2": "none"}, "decomposition_in_the_gas": {"method": "Single points in Gaussian bases in our DFT code, on PBE0-D3(BJ) structures, for the single steps that a search with the learned potential OrbMol-v2 found likeliest. Saddles have transition-state theory's rates, and bonds that break without one a ceiling, from rejoining at every collision. The rates are for 10 Pa of the vapour in 100 Pa of N2, and are forward ones alone, so less is lost where the products rejoin. Surfaces, chains and routes of several steps aren't counted, and can be far faster. Against 5 measured rates of silanes' and aluminium alkyls' eliminations at high pressure, the rates were off by a mean factor of 18.1 in ωB97M-V, 19.8 in PBE0-D3(BJ) and 86.0 in r²SCAN-D4. As free-energy barriers, in ωB97M-V, 8 differences between them of over 0.2 eV (0.68 on average) were 29% off, and 100% had the right sign. So ωB97M-V missed our pass mark (tenfold, with differences under 50% off and 85% right in sign). No transition metal's rate was checked, nor the slowing at low pressure. These rates aren't in the simulation.", "Ru(tmm)(CO)3": {"fastest_at_400_°C": "Ru(tmm)(CO)3 → Ru(tmm)(CO)2 + CO", "log10 of a ceiling on the calculated channels' forward rate per second at 200, 300 and 400 °C": {"ωB97M-V": [-0.9, 2.5, 4.6], "PBE0-D3(BJ)": [-3.2, 0.6, 3.2], "r²SCAN-D4": [-3.7, 0.2, 2.9], "ωB97M(2)": [-2.6, 1.1, 3.6], "CCSD(T)": [-1.5, 2.0, 4.3]}}, "NH3": {"fastest_at_400_°C": "NH3 → NH2 + H", "log10 of a ceiling on the calculated channels' forward rate per second at 200, 300 and 400 °C": {"ωB97M-V": [-38.2, -29.6, -23.6], "PBE0-D3(BJ)": [-36.8, -28.6, -22.7], "r²SCAN-D4": [-36.3, -28.1, -22.3], "ωB97M(2)": [-38.4, -29.8, -23.8], "CCSD(T)": [-37.9, -29.4, -23.5]}}, "H2": {"fastest_at_400_°C": "H2 → 2 H", "log10 of a ceiling on the calculated channels' forward rate per second at 200, 300 and 400 °C": {"ωB97M-V": [-39.8, -31.6, -25.8], "PBE0-D3(BJ)": [-38.0, -30.1, -24.5], "r²SCAN-D4": [-39.4, -31.3, -25.6], "ωB97M(2)": [-39.8, -31.6, -25.8], "CCSD(T)": [-40.2, -31.9, -26.1]}}}}, "simulated_growth": {"about": "Simulated every 25 °C. Growth is the metal's atoms a nm² in the last cycle, and counts from 0.15. It's unlimited, as in chemical vapour deposition, if it's over 30 or if a dose of the precursor by itself still deposits over a quarter as much after 200 to 1,900 s of it, on the shared steps, which lack any traps or routes that this cycle's add. That deposit may then still be changing, by tenfold or more. What one reactant deposits otherwise is named at about that share, and etching is a net loss of the metal. Such rates assume an endless supply of gas. Self-limited growth needn't be saturated, since the cycle may clear the residues that stop a reactant by itself. A window is where growth is self-limited, the metal's share of the deposit is within 9 at.% of the film's, the precursor doesn't go on depositing with its residues, and no foreign solid is named. One is named only if it's favoured at the end of every dose (in unlimited growth, of the precursor's), among the elements and the incomplete set of compounds, nearly all binary, that were calculated. The face also has to hold over one atom a nm² of each of its foreign elements, even if only in whole ligands, so a solid may be favoured within a window too. Of several, the one that gains most for each of its atoms is named, though another may be more stable. Wherever growth passed those tests as self-limited, up to five cycles were also run with the precursor's dose 100 times as long, and likewise with that of any co-reactant with Al or Zn. The precursor's part of a deposit is its metal, and that co-reactant's is all the rest. Unless that part was then under 4.5 atoms a nm², or under 7.5 times the usual growth, whole runs followed with the dose 10 and 100 times as long, and one that swings gives its mean. A rise from one length to the next is steep if each usual dose's length adds over 0.15 atoms a nm², and over a quarter of the usual growth. Growth doesn't count as self-limited where that part passes 45 atoms a nm² (80 for the precursor on a metal, with a co-reactant of Si or B, or with one of Al or Zn where the precursor alone deposits under 0.15) with or after a steep rise, even if it then levels off. Where the hundredfold dose gave under 45, but over 13.5 and over 22.5 times the usual growth, a dose 1,000 times as long was run too, which counts only if its own rise is steep. All those runs start from the clean face, which a longer dose can poison sooner, so a rise can be missed. The amounts are given up to 400 °C, and not for the further runs. All four functionals put every checked deposition from a halide, a carbonyl or RuO4 too far uphill, by about half of its enthalpy's mean size, so a lack of growth, or etching, may be false even where they agree.", "doubt": "The precursor's carbon has no sink in the model's main runs, so any that stays shuts the face, and limits the growth by assumption. A lack of deposition by the precursor alone, or a window's upper end, is therefore no sign that it's stable. In the other limit, if its carbon can also become graphite with no barrier, which may be too easy, the precursor alone first goes on depositing at 300 °C in rev-vdW-DF2. Only bare C atoms and chains become graphite, so any other fragments can jam the face, and delay that by over 100 K. ", "rev-vdW-DF2": {"outcomes": {"50 to 125 °C": "no growth of Ru, with solid C favoured", "150 to 375 °C": "self-limited growth, with solid C favoured", "400 to 425 °C": "self-limited growth; the precursor by itself deposits more if its residues can form RuC (which is unstable to its elements at 300 °C, and so stands for an impure film)", "450 to 650 °C": "unlimited growth, with solid C favoured; the precursor by itself deposits more if its residues can form RuC (which is unstable to its elements at 300 °C, and so stands for an impure film)"}, "°C": [100, 150, 200, 250, 300, 350, 400], "Ru in a cycle": [0.046, 0.29, 0.86, 0.78, 1.6, 2.6, 4.3], "Ru from the precursor alone, with no sink for its carbon": [0, 0, 0, 0, 0.01, 0.12, 0.43], "the same if its residues can form solids": [0, 0, 0.0057, 0, 0.0053, 0.26, 1.4], "Ru from the precursor alone, if its residues can form solids, and its carbon graphite, with no barrier": [0.018, 0, 0, 0, 5.3, 5.5, 9.0], "atoms a nm² in a cycle with longer doses of Ru(tmm)(CO)3": {"375 °C": {"times as long": [1, 10, 100], "Ru": [3.3, 5.5, 25]}, "400 °C": {"times as long": [1, 10, 100], "Ru": [4.3, 9.6, 57]}}, "still_changing_in_the_last_cycle": "100 °C", "earlier_cycles_that_did_grow_where_the_last_doesn't,_if_ten_or_more": {"100 °C": 39, "125 °C": 39}, "C left in broken ligands by its first dose": [8.2, 15, 16, 15, 15, 14, 13], "at_125_°C_where_the_cycles_give_no_growth": {"left_on_each_nm2": {"CH*": 14, "N*": 5.4, "H*": 2.9, "NH*": 2.2}, "most_limiting_step": "CH3* + H* → CH4*, in the dose and purge of H2. Its barrier on the bare face is 1.16 eV. Made ten times faster both ways, it raises the growth a few cycles later from 0.1 to 0.39, the most of 19 tried that pile up no residue. Over the last 20 of 200 more cycles the mean growth is 0.43 with that haste, and 0.1 without."}}, "r²SCAN+rVV10": {"outcomes": {"50 to 100 °C": "no growth of Ru, with solid C favoured", "125 to 175 °C": "self-limited growth, with solid C favoured", "200 to 225 °C": "no growth of Ru", "250 to 300 °C": "self-limited growth, with solid C favoured", "325 to 400 °C": "self-limited growth", "425 to 450 °C": "self-limited growth; the precursor by itself deposits more if its residues can form RuC (which is unstable to its elements at 300 °C, and so stands for an impure film)", "475 °C": "growth; the deposit rises steeply with a longer dose of Ru(tmm)(CO)3, to several layers; the precursor by itself deposits more if its residues can form RuC (which is unstable to its elements at 300 °C, and so stands for an impure film)", "500 to 650 °C": "unlimited growth, with solid C favoured; the precursor by itself deposits more if its residues can form RuC (which is unstable to its elements at 300 °C, and so stands for an impure film)"}, "°C": [100, 150, 200, 250, 300, 350, 400], "Ru in a cycle": [0.096, 0.23, 0.018, 0.55, 2.8, 3.3, 3.7], "Ru from the precursor alone, with no sink for its carbon": [0.014, 0, 0, 0, 0, 0.042, 0.21], "the same if its residues can form solids": [0.014, 0, 0, 0, 0, 0.067, 0.51], "Ru from the precursor alone, if its residues can form solids, and its carbon graphite, with no barrier": [0.015, 0, 0, 0, 0.0056, 5.4, 6.0], "earlier_cycles_that_did_grow_where_the_last_doesn't,_if_ten_or_more": {"200 °C": 19}, "C left in broken ligands by its first dose": [7.9, 11, 16, 16, 15, 15, 14], "at_100_°C_where_the_cycles_give_no_growth": {"left_on_each_nm2": {"H*": 10, "CO*": 7.5, "NH*": 6.4, "CH*": 4.0}, "most_limiting_step": "CO* → CO(g), in the dose and purge of Ru(tmm)(CO)3. Its barrier on the bare face is 2.22 eV. Made ten times faster both ways, it raises the growth a few cycles later from 0.096 to 0.25, the most of 13 tried that pile up no residue. Over the last 20 of 200 more cycles the mean growth is 0.19 with that haste, and 0.098 without."}}, "optB88-vdW": {"outcomes": {"50 to 75 °C": "no growth of Ru, with solid C favoured", "100 to 350 °C": "self-limited growth, with solid C favoured", "375 to 650 °C": "unlimited growth, with solid C favoured; the precursor by itself deposits more if its residues can form RuC (which is unstable to its elements at 300 °C, and so stands for an impure film)"}, "°C": [100, 150, 200, 250, 300, 350, 400], "Ru in a cycle": [0.16, 0.54, 0.48, 1.1, 3.3, 4.4, 6.7], "Ru from the precursor alone, with no sink for its carbon": [0, 0, 0, 0.0052, 0.024, 0.96, 3.9], "the same if its residues can form solids": [0, 0, 0.006, 0, 0.047, 1.1, 6.3], "Ru from the precursor alone, if its residues can form solids, and its carbon graphite, with no barrier": [0, 0, 0, 0, 5.2, 5.5, 10], "C left in broken ligands by its first dose": [8.3, 16, 15, 15, 15, 14, 12], "at_75_°C_where_the_cycles_give_no_growth": {"left_on_each_nm2": {"CH*": 7.2, "CO*": 5.3, "H*": 2.9, "N*": 1.5}, "most_limiting_step": "None was confirmed. Making CO* → CO(g) ten times faster both ways raises the growth a few cycles later from 0.06 to 0.24, the most of 14 tried that pile up no residue, but that gain fades. Over the last 20 of 200 more cycles the mean growth is 0.064 with that haste, and 0.049 without. No other step was followed so long."}}, "RPBE": {"outcomes": {"50 to 125 °C": "no growth of Ru, with solid C favoured", "150 to 550 °C": "self-limited growth, with solid C favoured", "575 to 650 °C": "self-limited growth"}, "°C": [100, 150, 200, 250, 300, 350, 400], "Ru in a cycle": [0.032, 0.17, 0.19, 0.38, 0.4, 0.37, 0.37], "Ru from the precursor alone, with no sink for its carbon": [0, 0, 0, 0, 0, 0, 0], "Ru from the precursor alone, if its residues can form solids, and its carbon graphite, with no barrier": [0, 0, 5.4, 58, 910, 3600, 4700], "still_changing_in_the_last_cycle": "75 °C", "earlier_cycles_that_did_grow_where_the_last_doesn't,_if_ten_or_more": {"75 °C": 10, "100 °C": 11}, "C left in broken ligands by its first dose": [5.5, 9.5, 9.1, 7.7, 5.0, 4.2, 4.2], "at_125_°C_where_the_cycles_give_no_growth": {"left_on_each_nm2": {"C*": 3.1, "CHC*": 0.66, "CH*": 0.16, "CH2CC*": 0.1}, "most_limiting_step": "CH2CH* + H* → C2H4*, in the dose and purge of H2. Its barrier on the bare face is 0.58 eV. Made ten times faster both ways, it raises the growth a few cycles later from 0.1 to 0.26, the most of 18 tried that pile up no residue. Over the last 20 of 200 more cycles the mean growth is 0.26 with that haste, and 0.1 without."}}, "rev-vdW-DF2, if every adsorbate crowds every other": {"50 to 200 °C": "no growth of Ru, with solid C favoured", "225 to 350 °C": "self-limited growth, with solid C favoured", "375 to 650 °C": "unlimited growth, with solid C favoured; the precursor by itself deposits more if its residues can form RuC (which is unstable to its elements at 300 °C, and so stands for an impure film)"}}, "one_simulated_cycle": {"about": "Cycle 16 of rev-vdW-DF2's simulation at 275 °C, on each nm². Only the largest amounts are given.", "doses": [{"dose": "Ru(tmm)(CO)3", "gases_given_off_less_taken_up": {"CO(g)": 3.4, "H2(g)": 1.1, "Ru(tmm)(CO)3(g)": -1.1, "C2H2(g)": 0.22}, "left_after_its_purge": {"N*": 6.8, "CH*": 4.0, "CHC*": 1.9, "CH2CC*": 1.6, "C2*": 0.78, "CH3CC*": 0.064}}, {"dose": "NH3", "gases_given_off_less_taken_up": {"H2(g)": 0.86, "NH3(g)": -0.43, "C2H2(g)": 0.12}, "left_after_its_purge": {"N*": 7.2, "CH*": 3.4, "CHC*": 1.9, "CH2CC*": 1.6, "C2*": 0.98}}, {"dose": "H2", "gases_given_off_less_taken_up": {"H2(g)": -3.8, "CH4(g)": 1.1, "C2H4(g)": 0.85, "NH3(g)": 0.4, "CH3CHCH2(g)": 0.35, "HCN(g)": 0.028}, "left_after_its_purge": {"N*": 6.8, "CHC*": 2.2, "CH*": 2.0, "C2*": 0.82, "C*": 0.7, "CH2CC*": 0.5}}]}, "simulated_window_up_to_400_°C": {"rev-vdW-DF2": "none", "r²SCAN+rVV10": "325 to 400 °C", "optB88-vdW": "none", "RPBE": "none", "agreement": "The functionals disagree on whether there is one.", "rev-vdW-DF2, if every adsorbate crowds every other": "none", "what the precursor's own deposition leaves of each window if its carbon can also become graphite with no barrier": {"r²SCAN+rVV10": "none"}, "self-limited growth, without the window's other conditions": {"rev-vdW-DF2": "150 to 400 °C", "r²SCAN+rVV10": "125 to 175 and 250 to 400 °C", "optB88-vdW": "100 to 350 °C", "RPBE": "150 to 400 °C"}}}